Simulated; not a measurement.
{"formula": "LiCaNiF6", "space_group": "P-31c", "property": "relaxed structure and formation energy", "method": {"name": "r²SCAN+U (U = 2.4 eV on Ni)", "program": "dft", "known_error": "On oxides and halides with a U in our tests, it missed measured formation enthalpies by 0.03 eV per atom and volumes by 1% on average. Its competing phases and elements may have used any of our builds. Put on one zero, their energies agreed within 0.13 meV per atom in nine of ten, but about one magnetic run in fifty ended in another state."}, "notes": ["A learned potential took the relaxation's first steps, and DFT finished it. No distortion of lower symmetry was looked for, except any that an order of spins or orbitals brings, so the crystal may be unstable against one.", "The hull is built from a list of measured and predicted phases of these elements, in the same method. Most of those were relaxed by a learned potential and then loosely by DFT, which in a few left the potential's cell as it was.", "The energies of the metals with a U, and of O₂, F₂ and Cl₂, each have a shift that is fitted to measured formation enthalpies.", "In our tests on fluorides of Cr and Co, the method favoured the metal's higher valence by about 0.2 eV per metal atom, which bears on the energy above the hull.", "The formation energy is relative to bcc Li, fcc Ca, Ni's fitted energy and F₂'s fitted energy.", "In our tests on five chlorides and bromides, the gap in r²SCAN with a U was up to 1.5 eV too narrow. We have tested no fluoride, whose gap may be several eV too narrow.", "r²SCAN+U can choose the wrong magnetic order, or give one to a crystal that really has none."], "caution": "Some of these results are doubtful; see the notes after them.", "structure": {"cell": {"a": 5.077, "c": 9.73}, "sites": [["Li", "2c", "1/3", "2/3", 0.25], ["Ca", "2b", 0, 0, 0], ["Ni", "2d", "2/3", "1/3", 0.25], ["F", "12i", 0.0159, 0.3648, 0.6408]], "relaxed_in": "r²SCAN+U (U = 2.4 eV on Ni)", "before_relaxation": {"source": "a calculated one from the Materials Project", "space_group": "P-31c", "cell": {"a": 5.148, "c": 9.87}, "sites": [["Li", "2c", "1/3", "2/3", 0.25], ["Ca", "2b", 0, 0, 0], ["Ni", "2d", "2/3", "1/3", 0.25], ["F", "12i", 0.0189, 0.3668, 0.6403]]}}, "values": {"formation_energy_eV_per_atom": -2.96, "energy_above_hull_meV_per_atom": 23, "band_gap_eV": 1.93, "gap_is_direct": false, "least_direct_gap_eV": 1.99, "density_g_per_cm3": 3.36, "volume_Å3_per_atom": 12.06, "magnetic_order": "antiferromagnetic", "kind_of_order_is_decided_in_this_method": false, "net_moment_μB_per_formula_unit": 0.0, "dimensions_of_bonding": 3, "is_polar": false, "nearest_neighbours_Å": {"Ni–F": 1.9, "Li–F": 2.0, "Ca–F": 2.27}, "neighbours": {"Li": "6 F at 2.00 Å [LiF₆ octahedron, angles 80 to 94°]", "Ca": "6 F at 2.27 Å [CaF₆ octahedron]", "Ni": "6 F at 1.90 Å [NiF₆ octahedron, angles 85 to 92°]", "F": "1 Ni at 1.90 Å, 1 Li at 2.00 Å and 1 Ca at 2.27 Å"}, "shortest_distances_of_other_pairs_Å": {"Li–Ni": 2.93, "Li–Ca": 3.81, "Ca–Ni": 3.81}, "lowest_mixture_of_other_formulas": [{"formula": "Li2NiF6", "space_group": "P321", "share_of_atoms": 0.5, "formation_energy_eV_per_atom": -2.357, "structure_is_by_analogy": true}, {"formula": "CaF2", "space_group": "Fm-3m", "share_of_atoms": 0.333, "formation_energy_eV_per_atom": -4.259, "structure_is_from": "the Materials Project"}, {"formula": "NiF2", "space_group": "P4_2/mnm", "share_of_atoms": 0.167, "formation_energy_eV_per_atom": -2.309, "structure_is_from": "the Materials Project"}], "energy_above_that_mixture_meV_per_atom": 23}, "notes_on_the_results": {"notes": ["A like structure relaxes to a lower minimum, which may have another magnetic order, so the kind of order isn't decided.", "The lowest orders that were compared lie within 1 meV per magnetic atom of each other, so in this method the crystal would order only below about 10 K, if at all, unless other pairs of spins couple more strongly.", "Through its 6 F, Li shares edges with 3 Ni, and corners with 6 Ca. Through its 6 F, Ca shares corners with 6 Li and 6 Ni. Through its 6 F, Ni shares edges with 3 Li, and corners with 6 Ca.", "Another structure of this formula, one from the Materials Project in space group Cc, which starts out like the crystal and relaxes to a lower minimum that is 2% smaller in volume, lies 10 meV per atom below the crystal. That structure has a formation energy of −2.969 eV per atom and 11.9 Å³ per atom, and is listed with 18 atoms in its primitive cell. On its own mesh of k-points, that structure's gap is 1.3 eV in r²SCAN+U (a full calculation may find another magnetic order, and a gap that differs by about 1 eV).", "The magnetic order is undecided, since the lowest states are too close to rank with confidence.", "The gap depends on the order: in r²SCAN+U and on the same k-points, another state, with a net moment of 3.0 μB per formula unit, has a gap that is 0.05 eV narrower.", "Occupations of the d shells' natural orbitals, out of 1 for each spin, with U = 2.4 eV on Ni: Ni, majority 1.00 × 5 and minority 1.00 × 2, 0.30 × 2, 0.15.", "The electrons with a U may settle in several states, and this is the lowest that a search found in this cell.", "The band gap is indirect, from a point near k = (0.34, 0.32, 0.1) to Γ. The least direct gap lies at A. Here k is in the reciprocal axes of the conventional cell."]}, "run_times": {"relaxation_and_ground_state": ["r²SCAN+U single point, 9 runs: from 7 s (18 atoms, 32 k-points, light settings) to 18 s (36 atoms, 16 k-points, spin-polarised, light settings) on 4 vCPUs (AMD EPYC), summing to 1.9 min.", "r²SCAN+U single point, 5 runs (spin-polarised): from 9 s (36 atoms, 16 k-points, light settings) to 19 s (18 atoms, 256 k-points) on 16 vCPUs (AMD EPYC), summing to 60 s.", "r²SCAN+U search for the lowest filling of the orbitals, 2 runs (18 atoms, 12 k-points, spin-polarised, light settings): 10 s to 4.7 min each on 4 vCPUs (AMD EPYC).", "r²SCAN+U relaxation (18 atoms, 48 k-points, spin-polarised, 5 steps): 9 s on 16 vCPUs (AMD EPYC).", "r²SCAN+U single point with band energies, 3 runs (18 atoms, 256 k-points, spin-polarised): from 23 s (bands at 24 k-points) to 27 s (bands at 21 k-points) on 16 vCPUs (AMD EPYC), summing to 77 s.", "Together these used 66 vCPU-minutes."]}}